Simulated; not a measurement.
{"material": "amorphous Hf₆₄Ta₃₆ oxide", "family": "amorphous high-κ oxides", "design": {"base": "Hf", "second": "Ta", "second_percent": 36, "third": null, "third_percent": 0, "fourth": null, "fourth_percent": 0, "nitrogen": 0}, "nominal_atomic_percent": {"Hf": 20.13, "O": 68.55, "Ta": 11.32}, "method": "One cell of this glass, which learned potentials quenched from the melt and DFT then relaxed. One cell's values scatter about the glass's. Springs kept the hot anions from pairing. So fast a quench leaves more disorder than a real glass has, and the composition may really crystallise or unmix. VASP then calculated the cells in r²SCAN+rVV10 at one k-point, without spin. A cell counts as relaxed if no force is over 0.15 eV/Å. A learned potential proposes how the ions follow a strain or a field, and directions in which it slides are pinned. That can leave one cell's modulus a fifth too high. The moduli are Voigt's averages, an upper bound. Neighbours are counted within 1.32 times the cation's usual distance to its three nearest anions, and their means are over the cations. The mean bond length averages each kind of bond's median. The formation energy is from the elements' crystals and molecules, whose runs had their own cutoff and k-meshes, with no correction. The electrons' responses are plain r²SCAN's. The spectrum is of independent electrons on a finer mesh, with the empty bands raised by HSE06's shift. Tauc's line is fitted where α is 30,000 to 200,000 per cm, and no gap is given where it ends well below the cells' lowest transitions. The index is at 633 nm, from ε∞ in a finite field, with that spectrum's dispersion.", "check_against_measurements": {"summary": "Against measurements on dense films and bulk glasses of oxides and oxynitrides, this method's mean error, and its root-mean-square error in a change, were: density 1% low and 5% (45 cases); Young's modulus 18% low and 21% (29 cases); index 1% high and 3% (34 cases); dielectric constant κ 3% low and 37% (76 cases); Tauc gap 13% low and 23% (31 cases, and 1 with no value). Over amorphous materials of all sorts, they were 1% high and 2% for 50 bond lengths, and 1% high and 13% for 53 coordination numbers. No formation energy or thermal conductivity was compared.", "properties": {"density": {"bar": "met", "least_change_taken_as_resolved": "12%"}, "Young's modulus": {"bar": "missed, with an error in a change of 21% (23% among films), against a bar of 11% and 64% for predicting no change", "least_change_taken_as_resolved": "26%"}, "refractive index": {"bar": "missed, with an error in a change of 4.1% among films, against a bar of 3.5% and 19% for predicting no change", "least_change_taken_as_resolved": "7%"}, "dielectric constant κ": {"bar": "missed, with an error in a change of 37% (45% among films), against a bar of 15% and 90% for predicting no change", "least_change_taken_as_resolved": "57%"}, "Tauc gap": {"bar": "missed, with an error in a change of 23%, against a bar of 9% and 39% for predicting no change", "least_change_taken_as_resolved": "26%"}, "mean bond length": {"bar": "missed, with an error in a change of 2.7% among films, against a bar of 2% and 22% for predicting no change", "least_change_taken_as_resolved": "4%"}, "mean coordination number": {"bar": "missed, with an error in a change of 13% (15% among films), against a bar of 10% and 69% for predicting no change", "least_change_taken_as_resolved": "17%"}}}, "atoms_in_the_cell": {"Hf": 20, "O": 70, "Ta": 12}, "density_g_per_cm3": 8.905, "youngs_modulus_gpa": 138.034, "mean_coordination": 6.25, "mean_bond_length_angstrom": 2.067, "formation_energy_ev_per_atom": -3.439, "bulk_modulus_gpa": 114.435, "shear_modulus_gpa": 53.132, "failures": [], "structure_from_the_learned_potential": {"cubic_cell_side_angstrom": 10.903, "positions_angstrom": {"Hf": [[8.694, 3.679, 1.882], [10.589, 2.641, 9.933], [0.186, 8.226, 1.107], [3.518, 9.434, 6.945], [2.568, 3.679, 9.56], [5.901, 5.189, 4.633], [2.857, 6.786, 3.282], [0.466, 6.859, 5.601], [5.247, 0.991, 1.337], [8.842, 8.756, 9.486], [1.734, 1.498, 1.665], [9.848, 5.458, 8.222], [3.292, 0.476, 9.459], [5.265, 3.393, 7.593], [4.204, 1.85, 4.445], [6.446, 10.81, 8.825], [1.035, 8.304, 8.725], [3.405, 6.175, 6.886], [8.877, 3.579, 4.989], [6.332, 6.859, 8.233]], "O": [[6.648, 2.207, 8.786], [7.194, 0.457, 1.676], [4.075, 9.363, 9.915], [1.59, 1.848, 9.49], [7.085, 3.966, 5.722], [10.758, 2.861, 5.636], [10.459, 7.562, 10.032], [3.769, 5.832, 4.88], [3.121, 10.271, 5.229], [6.361, 4.759, 8.992], [4.635, 7.811, 7.27], [7.859, 0.086, 7.468], [1.108, 6.524, 1.694], [6.896, 9.515, 3.646], [6.594, 7.916, 1.264], [6.853, 8.813, 8.925], [6.821, 7.09, 3.819], [1.525, 8.092, 4.24], [2.278, 0.768, 3.483], [8.925, 3.86, 9.213], [8.318, 6.714, 8.81], [9.237, 7.104, 1.889], [8.284, 2.314, 3.247], [9.66, 7.53, 4.768], [5.488, 5.635, 2.321], [0.203, 10.61, 5.51], [9.606, 5.094, 6.304], [1.683, 8.645, 10.729], [8.128, 10.759, 10.09], [2.888, 4.936, 2.328], [2.112, 10.058, 8.276], [4.263, 8.107, 4.008], [3.915, 4.464, 10.863], [1.626, 3.34, 0.669], [5.137, 6.87, 9.862], [6.061, 3.009, 0.818], [1.364, 3.066, 3.165], [5.332, 0.585, 10.355], [8.641, 1.531, 5.485], [10.099, 1.535, 8.203], [2.709, 2.736, 5.554], [4.657, 10.173, 2.146], [10.096, 4.251, 3.241], [0.573, 4.305, 9.07], [2.05, 7.885, 6.699], [9.519, 9.412, 0.51], [7.268, 7.67, 6.465], [3.783, 7.629, 1.551], [0.843, 9.731, 2.398], [4.671, 10.806, 7.82], [5.107, 2.115, 6.168], [3.988, 2.341, 8.915], [8.612, 2.297, 0.236], [1.529, 5.226, 6.384], [1.134, 5.547, 4.01], [3.516, 4.504, 7.966], [7.714, 4.872, 3.318], [3.866, 2.29, 2.175], [2.535, 6.91, 9.051], [7.684, 5.024, 0.629], [5.435, 5.471, 6.734], [10.773, 7.098, 7.527], [10.316, 4.229, 0.759], [4.967, 3.645, 3.821], [8.542, 10.064, 5.283], [5.916, 1.008, 3.774], [9.283, 10.843, 2.79], [10.767, 1.191, 0.722], [3.031, 0.591, 0.535], [10.064, 9.603, 8.134]], "Ta": [[7.545, 6.436, 1.958], [9.579, 0.336, 6.891], [1.443, 10.098, 4.22], [7.982, 8.278, 4.94], [8.951, 0.315, 0.908], [7.207, 3.485, 10.036], [3.62, 7.731, 10.499], [1.312, 3.762, 5.057], [0.805, 4.625, 2.054], [4.525, 4.148, 1.7], [7.801, 0.497, 3.894], [5.412, 8.623, 2.67]]}}, "structure_relaxed_by_dft": {"cubic_cell_side_angstrom": 10.856, "positions_angstrom": {"Hf": [[8.633, 3.667, 1.884], [10.575, 2.654, 9.92], [0.196, 8.187, 1.086], [3.518, 9.399, 6.887], [2.594, 3.673, 9.501], [5.845, 5.177, 4.617], [2.847, 6.727, 3.259], [0.456, 6.84, 5.558], [5.209, 0.979, 1.35], [8.805, 8.707, 9.452], [1.727, 1.478, 1.65], [9.84, 5.451, 8.216], [3.297, 0.496, 9.402], [5.299, 3.379, 7.506], [4.156, 1.803, 4.419], [6.419, 10.747, 8.783], [1.02, 8.309, 8.651], [3.378, 6.153, 6.875], [8.806, 3.569, 4.995], [6.316, 6.825, 8.207]], "O": [[6.654, 2.184, 8.707], [7.162, 0.427, 1.673], [4.082, 9.332, 9.872], [1.605, 1.843, 9.43], [7.004, 3.922, 5.75], [10.686, 2.812, 5.627], [10.428, 7.505, 9.985], [3.727, 5.766, 4.863], [3.142, 10.246, 5.163], [6.339, 4.736, 8.945], [4.624, 7.788, 7.241], [7.852, 0.041, 7.44], [1.12, 6.496, 1.679], [6.843, 9.48, 3.658], [6.567, 7.9, 1.251], [6.82, 8.76, 8.9], [6.789, 7.066, 3.809], [1.526, 8.056, 4.188], [2.261, 0.792, 3.475], [8.899, 3.855, 9.186], [8.293, 6.682, 8.798], [9.213, 7.054, 1.865], [8.226, 2.315, 3.25], [9.62, 7.491, 4.703], [5.428, 5.646, 2.36], [0.218, 10.556, 5.502], [9.554, 5.062, 6.293], [1.68, 8.625, 10.649], [8.106, 10.705, 10.035], [2.858, 4.881, 2.325], [2.123, 10.034, 8.219], [4.248, 8.037, 4.023], [3.895, 4.472, 10.828], [1.586, 3.315, 0.64], [5.116, 6.833, 9.827], [6.033, 2.995, 0.834], [1.333, 3.042, 3.151], [5.342, 0.589, 10.318], [8.564, 1.533, 5.483], [10.049, 1.548, 8.195], [2.685, 2.717, 5.538], [4.594, 10.128, 2.172], [10.038, 4.237, 3.237], [0.598, 4.312, 9.04], [2.033, 7.879, 6.652], [9.465, 9.34, 0.524], [7.26, 7.638, 6.462], [3.757, 7.599, 1.548], [0.873, 9.732, 2.343], [4.659, 10.762, 7.774], [5.061, 2.054, 6.134], [4.025, 2.345, 8.887], [8.555, 2.281, 0.247], [1.499, 5.215, 6.377], [1.121, 5.52, 3.994], [3.52, 4.461, 7.893], [7.668, 4.85, 3.334], [3.813, 2.287, 2.16], [2.525, 6.869, 8.98], [7.623, 5.009, 0.634], [5.409, 5.474, 6.701], [10.705, 7.097, 7.467], [10.243, 4.202, 0.743], [4.952, 3.614, 3.798], [8.528, 10.031, 5.254], [5.868, 1.015, 3.713], [9.267, 10.802, 2.792], [10.725, 1.181, 0.7], [3.047, 0.59, 0.53], [10.067, 9.574, 8.13]], "Ta": [[7.505, 6.418, 1.957], [9.562, 0.361, 6.859], [1.446, 10.057, 4.183], [7.95, 8.253, 4.923], [8.912, 0.305, 0.893], [7.181, 3.449, 9.985], [3.594, 7.7, 10.441], [1.284, 3.74, 5.054], [0.782, 4.596, 2.048], [4.514, 4.118, 1.713], [7.767, 0.494, 3.872], [5.369, 8.575, 2.668]]}}, "run_times": ["melt and quench on the learned potential PET-MAD-S 1.6 (with VASP's single points, to correct its pressure), 4 runs (98 to 102 atoms): 5,682 to 9,599 s each on 4 vCPUs (AMD EPYC).", "r²SCAN+rVV10 relaxation in VASP, 6 runs (98 to 102 atoms): 451 to 688 s each on 16 vCPUs (AMD EPYC, Intel Xeon).", "r²SCAN response to a field in VASP, 4 runs (98 to 102 atoms): 1,473 to 4,706 s each on 16 vCPUs (AMD EPYC, Intel Xeon).", "r²SCAN+rVV10 force constants in VASP, 4 runs (98 to 102 atoms): 491 to 785 s each on 16 vCPUs (AMD EPYC, Intel Xeon).", "r²SCAN+rVV10 elastic constants in VASP, 6 runs (98 to 102 atoms): 1,075 to 1,514 s each on 16 vCPUs (AMD EPYC).", "HSE06 levels in VASP, 4 runs (98 to 102 atoms): 180 to 518 s each on 16 vCPUs (AMD EPYC, Intel Xeon).", "r²SCAN optical spectrum in VASP, 4 runs (98 to 102 atoms): 670 to 1,130 s each on 16 vCPUs (AMD EPYC, Intel Xeon).", "melt and quench on the learned potential PET-MAD-S 1.6, 2 runs (102 atoms): 5,418 to 5,732 s each on 4 vCPUs (Intel Xeon)."]}